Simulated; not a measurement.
{"step": "Rh(CH2CHCH2)3* → Rh(CH2CHCH2)2(CH2CHCH)* + H*", "covered_by": "H*, 20 in the cell, or 12.7 a nm²", "face": "Rh(111)", "about": "Part of a network of reactions for the thermal atomic layer deposition of Rh on itself. The slab was cut from the crystal at rev-vdW-DF2's lattice (a = 3.811 Å), and is 6.6 Å thick, with its lowest 50% of atoms held. In rev-vdW-DF2's tests of this slab with Cl, CO and an adatom, a finer k-mesh than the energies' moved an energy of adsorption by up to 0.01 eV (0.6%), a wider cell (where the site was the same) by 0.04 eV (2.1%), and more held layers by 0.06 eV (3.0%), where the percentages are of those energies' mean size. The clean slab has no moment in rev-vdW-DF2, but r²SCAN+rVV10 has a magnetic state that is 3 meV an atom lower, which isn't used.", "method": "Plane-wave PAW DFT in our DFT code. rev-vdW-DF2 made the structures and vibrations, from starts that learned potentials proposed, and r²SCAN+rVV10, optB88-vdW and RPBE are single points on those structures. optB88-vdW is close kin to rev-vdW-DF2, so their agreement shows little. RPBE has no dispersion, so it binds large fragments too weakly, to the slab and to each other. A star marks what is adsorbed. Energies are electronic, with no zero-point energy unless they say so. PET-MAD ran with D3 dispersion. The slab is Rh100, with its lowest 50 atoms held, in a cell of 1.57 nm² by 27.5 Å, with a dipole correction. Its k-mesh is 2×2 shifted for structures and 3×3 for energies, which are extrapolated from a Gaussian smearing of 0.2 eV. Each energy had a search for lower electronic states. rev-vdW-DF2's also tested for a magnet, and the other methods have spin only where it found one. In a bond or a structure the slab's atoms are marked (s) and the layer's (l), and z is from the slab's highest atom under the layer alone. Atoms count as bonded within 1.22 times the sum of their covalent radii plus 0.1 Å, and hollows of different stacking aren't told apart. Wavenumbers are with the slab held still, so by the reduced mass the stretch of a bond to one of its atoms is too low, by up to about half where that atom is much the lighter. The layer is held still too, so the stretch of a heavy atom's bond to one of its light atoms can be several times too low. The layer's copies are spectators, and whatever the equation names is added to them. Every structure has that same count, which stay whole on the slab but are arranged anew, and its energy is taken against the layer alone, as its own search arranged it, which needn't be the lowest way. What is added can squeeze the spectators into the rest of a small cell, which can cost more than on a wide face at this coverage. Only a metal atom that is added, bare or in a complex, may bond to spectators, and not if one of its ligands is their like. Any other bond to one counts as another species, and so as another step. Whether such a layer would form, or last at a process's temperature, isn't tested here. Each reactant and product is at its lowest found, in a cell of its own with the whole layer. But Rh(CH2CHCH2)3* was sought by landing the free molecule, so a lower form may lie behind a barrier. A path may pass through such a form, and the values still count from the given one.", "the_layer_alone_in_rev-vdW-DF2": {"copies_by_their_bonds": {"H to 3 Rh": 20}}, "search": "The learned potential PET-MAD began 18 scans and 40 guesses with the bonds half made, tried tops in 64 further arrangements of the spectators, and refined the lowest. A further search put DFT's top on the clean face among the spectators. DFT tried only the lowest few paths, and a lower one may exist. Moves between sites, of the spectators too, are taken to be faster than the step.", "known_errors": ["Against 15 barriers of small molecules on Ru, Rh, Ir and NiAl, derived from measurements (three are those of functionals that match molecular beams, one of them RPBE), the mean absolute error was 0.41 eV (46% of the mean size) in rev-vdW-DF2, 0.50 (55%) in r²SCAN+rVV10, 0.35 (39%) in optB88-vdW and 0.16 (18%) in RPBE. On average rev-vdW-DF2 put the 7 from the gas 0.56 eV (77%) too low, the 5 splittings on the surface 0.29 eV (31%) too low and the 3 recombinations 0.28 eV (22%) too high. In rev-vdW-DF2, 29 differences between them of over 0.2 eV (0.87 on average) were 58% off, and 86% had the right sign. So rev-vdW-DF2 missed our pass mark (0.2 eV and 25%, with differences under 50% off and 85% right in sign). RPBE met it. Trends between faces are barely tested. No measured case had a halogen, a precursor or a large ligand, or was on Mo or a silicide.", "In all 26 whole reactions that were checked against tabulated enthalpies (of metal halides, carbonyls and RuO₄), all four methods put the way from the gaseous precursor to the film too far uphill, by a mean 1.6 to 1.9 eV a molecule (47% to 57% of the mean size). Their spread doesn't show this error, and how it's shared among the steps is unknown.", "That check is of clean faces. Among spectators only two values were checked, water's binding among O on Ru and CO's barrier to burning among O on Rh (with 0.44 of a layer, against the measured 0.5), and the mean absolute error was 0.18 eV (20% of the mean size) in rev-vdW-DF2, 0.33 (37%) in r²SCAN+rVV10, 0.18 (21%) in optB88-vdW and 0.27 (30%) in RPBE. These are too few for a pass.", "A lower arrangement may exist. A fragment that is no step's reactant has seldom had such a start.", "Of 161 random states and tops on covered faces, a search twice as long from another seed found one lower by over 0.1 eV for 29 (18%), by 1.12 eV at most, and only a higher one for 25. It found one for 1 of the 2 that had none.", "In 14 random cases with no spin in the narrower cells, VASP's r²SCAN+rVV10 gave the saddles' heights over their two ends within 0.008 eV of this program's on average (1.0% of their mean size), and 0.04 eV at worst."], "outcome": "The top is a saddle that was converged on DFT's forces, with a negative curvature along its mode. DFT relaxations from its two sides gave the structures before and after it. Those could stop at 0.05 eV/Å, so either may be a shelf and no true minimum.", "top_above_the_reactants_eV": {"covered": {"rev-vdW-DF2": 0.57, "r²SCAN+rVV10": 0.64, "optB88-vdW": 0.58, "RPBE": 0.68, "range": "0.11 eV, 18% of their mean size (0.07 eV without RPBE)"}, "clean": {"rev-vdW-DF2": 0.2, "r²SCAN+rVV10": 0.2, "optB88-vdW": 0.23, "RPBE": 0.22}}, "top_above_the_free_molecule_eV": {"covered": {"rev-vdW-DF2": -0.53, "r²SCAN+rVV10": -0.83, "optB88-vdW": -0.58, "RPBE": 1.08, "range": "1.91 eV, 253% of their mean size (0.30 eV without RPBE)", "signs": "differ, but only by RPBE's"}, "clean": {"rev-vdW-DF2": -2.67, "r²SCAN+rVV10": -3.19, "optB88-vdW": -2.61, "RPBE": 0.0}}, "rise_of_the_top_from_the_clean_face_eV": {"rev-vdW-DF2": 2.14, "r²SCAN+rVV10": 2.36, "optB88-vdW": 2.03, "RPBE": 1.09, "range": "1.27 eV, 67% of their mean size (0.33 eV without RPBE)", "signs": "agree"}, "rates": {"about": "By transition-state theory, at kT/h over the highest in free energy of the top and the two sides, with no tunnelling, diffusion or count of equivalent paths. Where two fragments meet, a constant is per site, and is to be multiplied by both coverages. The adsorbate's atoms vibrate harmonically on a rigid slab, with imaginary modes and those under 50 cm⁻¹ raised to that, which understates the entropy of what is loosely bound. They leave out the layer's own vibrations and the entropy of its arrangements. The products apart have no energy here, so no rise to them is counted.", "°C": [200, 300, 400], "forward": {"rev-vdW-DF2_zero_point_change_to_the_top_eV": -0.15, "rev-vdW-DF2_prefactor_over_the_top_at_300_°C_per_s": "3.0e+12", "log10_rate_constant_per_s": {"rev-vdW-DF2": [8.0, 8.8, 9.4], "r²SCAN+rVV10": [7.3, 8.2, 8.9], "optB88-vdW": [7.9, 8.7, 9.3], "RPBE": [6.8, 7.8, 8.5], "range": [1.2, 1.0, 0.9], "range_without_RPBE": [0.7, 0.6, 0.5]}}, "from_the_gas": {"about": "Of an ideal gas that is trapped at every collision, and then either leaves or takes this step, on 15 sites a nm². It assumes a free way to where the path begins, which may be a ready hole in the layer, so the real chance may be orders of magnitude lower.", "collisions_per_site_and_s_at_10_Pa": [5400.0, 4900.0, 4500.0], "log10_chance_per_collision_if_the_way_in_is_free": {"rev-vdW-DF2": [0.0, -0.1, -0.3], "r²SCAN+rVV10": [0.0, 0.0, 0.0], "optB88-vdW": [0.0, 0.0, -0.2], "RPBE": [-15.4, -13.5, -12.1], "range": [15.4, 13.5, 12.1], "range_without_RPBE": [0.0, 0.1, 0.3]}}}, "in_rev-vdW-DF2": {"apart": {"Rh(CH2CHCH2)3*": "C to 1 Rh (×3)", "H*": "H to 3 Rh"}, "along_the_path": {"before": {"eV_against_the_top_on_the_structures_mesh": -0.31, "parting_C23–H24_Å": 1.13, "bonded": "C to 1 Rh"}, "top": {"eV_against_the_top_on_the_structures_mesh": 0.0, "parting_C23–H24_Å": 1.46, "bonded": "C to 2 Rh; H to 1 Rh"}, "after": {"eV_against_the_top_on_the_structures_mesh": -0.74, "parting_C23–H24_Å": 2.87, "bonded": "C to 2 Rh; H to 2 Rh"}}, "at_the_top": {"bonds_to_the_slab_Å": {"C23–Rh(s)": [2.12, 2.22], "H24–Rh(s)": [1.72]}, "own_bonds_Å": {"Rh1–C2": 2.22, "Rh1–C5": 2.15, "C2–C5": 1.42, "Rh1–C7": 2.21, "C5–C7": 1.41, "Rh1–C10": 2.27, "Rh1–C13": 2.15, "C10–C13": 1.4, "Rh1–C15": 2.17, "C13–C15": 1.43, "Rh1–C18": 2.26, "Rh1–C21": 2.21, "C18–C21": 1.4, "C21–C23": 1.45}, "bader_charge_e": 0.21, "bader_charges_e": {"Rh1": 0.52, "C2": -0.11, "C5": -0.06, "C7": -0.1, "C10": -0.11, "C13": -0.04, "C15": -0.09, "C18": -0.1, "C21": -0.07, "C23": -0.22}, "work_function_eV": {"the_layer_alone": 5.44, "with_it": 4.18}, "wavenumbers_cm-1": "413i 37 45 49 73 82 105 147 166 186 189 202 237 266 293 329 348 359 372 390 393 465 528 549 590 633 732 745 752 755 765 874 902 905 909 910 916 921 937 948 958 964 1004 1006 1019 1110 1183 1187 1194 1208 1209 1222 1252 1373 1379 1384 1452 1460 1467 1484 1486 2940 2947 3012 3016 3034 3035 3038 3040 3080 3099 3115 3118 3123 3130", "to_the_nearest_spectators_Å": ["H6–H(l) 2.26", "H12–H(l) 2.39", "H3–H(l) 2.45"], "structure_Å": "Rh1 0.00 0.00 3.88; C2 1.52 1.61 3.71; H3 1.41 2.34 2.91; H4 1.63 2.02 4.72; C5 2.07 0.34 3.41; H6 2.30 0.09 2.36; C7 2.04 -0.68 4.38; H8 2.15 -0.45 5.44; H9 2.32 -1.70 4.09; C10 -2.09 0.86 4.13; H11 -2.70 0.02 4.47; H12 -2.49 1.43 3.29; C13 -1.15 1.45 4.98; H14 -0.82 2.48 4.82; C15 -0.46 0.60 5.91; H16 -0.98 -0.23 6.37; H17 0.36 1.02 6.50; C18 -0.91 -2.06 4.05; H19 -0.41 -2.72 4.75; H20 -1.99 -1.95 4.19; C21 -0.35 -1.87 2.77; H22 0.62 -2.32 2.53; C23 -1.03 -1.10 1.75; H24 -0.30 0.16 1.76; H25 -2.01 -0.74 2.11; Rh(s) -1.53 -2.39 0.02; Rh(s) -0.23 -0.09 0.06; H(l) 3.78 -0.86 0.95; H(l) -2.91 1.47 0.94; H(l) 1.10 3.78 0.95"}}, "notes": ["Rh(CH2CHCH2)3* is bound differently on the clean face (Rh to 3 Rh; C to 1 Rh (×3); C to 2 Rh; H to 1 Rh), so the two faces' values are of unlike states.", "The two faces' tops are bound in unlike ways, so their difference includes a change of path.", "In RPBE the reactant lies above the free molecule at this structure, so barriers and rates from that state mean little there."], "doubts": ["The barrier to getting through the layer from the gas has no estimate here, and may be what limits this step.", "Some of these results are doubtful; see the notes after them."], "notes_on_the_results": {"doubts": ["On PET-MAD 8 of 64 starts of Rh(CH2CHCH2)3* on the clean face broke up, so it may split as it lands. Its state is only the lowest that stayed whole."]}, "run_times": ["a search for a fragment's layers with the learned potential PET-MAD (137 atoms): 1,607 s on 16 vCPUs (AMD EPYC).", "anneals by molecular dynamics, and relaxations with a learned potential, and not DFT (120 atoms): 125 s on one shared H100.", "relaxations with a learned potential, and not DFT (120 atoms): 1 s on one shared H100.", "rev-vdW-DF2 relaxation of a slab in our DFT code, 4 runs (120 atoms): 61 to 103 s each on 16 vCPUs (AMD EPYC).", "rev-vdW-DF2 single point on a slab in our DFT code, with a search for lower electronic states, 4 runs (120 to 145 atoms): 51 to 1,413 s each on 16 vCPUs (AMD EPYC).", "a search for a fragment's poses with the learned potential PET-MAD (125 atoms): 641 s on 16 vCPUs (AMD EPYC).", "a search for a step's saddles with the learned potential PET-MAD, 3 runs (125 to 145 atoms): 900 to 2,768 s each on 16 vCPUs (AMD EPYC, Intel Xeon).", "a search for a fragment's poses among spectators with the learned potential PET-MAD (145 atoms): 294 s on 16 vCPUs (AMD EPYC).", "rev-vdW-DF2 search for a saddle and its ends in our DFT code, with the learned potential PET-MAD choosing the steps, 3 runs (145 atoms): 2,261 to 7,392 s each on 16 vCPUs (AMD EPYC, Intel Xeon).", "r²SCAN+rVV10 single point on a slab in our DFT code, with a search for lower electronic states, 2 runs (120 to 145 atoms): 485 to 568 s each on 16 vCPUs (AMD EPYC, Intel Xeon).", "optB88-vdW single point on a slab in our DFT code, with a search for lower electronic states, 2 runs (120 to 145 atoms): 106 to 174 s each on 16 vCPUs (AMD EPYC).", "RPBE single point on a slab in our DFT code, with a search for lower electronic states, 2 runs (120 to 145 atoms): 122 to 138 s each on 16 vCPUs (AMD EPYC).", "rev-vdW-DF2 force constants of an adsorbate by finite differences in our DFT code, 5 runs (145 atoms): 1,589 to 1,952 s each on 16 vCPUs (AMD EPYC)."]}